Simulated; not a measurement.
{"fragment": "SiClCH3", "formula": "SiCH3Cl", "face": "ZrSi₂(021)", "about": "Part of a network of reactions for the thermal atomic layer deposition of ZrSi2 on itself. The slab was cut from the crystal at rev-vdW-DF2's lattice (a = 3.698, b = 14.789, c = 3.674 Å), and is 8.9 Å thick, with its lowest 56% of atoms held and Si outermost. In rev-vdW-DF2 it had the lowest surface energy, by only 2.8%, of 36 endings of 9 low-index faces that aren't polar, each in its smallest cell, at chemical potentials midway between those of the film's equilibria with its two neighbouring solids. In rev-vdW-DF2's tests of this slab with Cl, CO and an adatom, a finer k-mesh than the energies' moved an energy of adsorption by up to 0.02 eV (1.3%), a wider cell (where the site was the same) by 0.03 eV (2.3%), and more held layers by 0.10 eV (7.1%), where the percentages are of those energies' mean size. By rev-vdW-DF2's static energies this ending would take up more Si even at the film's Si-poor limit, so a lone fragment here binds to a face that would probably be partly covered.", "method": "Plane-wave PAW DFT. rev-vdW-DF2 made the structures and vibrations, from starts that learned potentials proposed, and r²SCAN+rVV10, optB88-vdW and RPBE are single points on those structures. optB88-vdW is close kin to rev-vdW-DF2, so their agreement shows little, and RPBE has no dispersion, so it binds large fragments too weakly. A star marks what is adsorbed. Each fragment is alone in its cell on a clean face, where a film that grows is crowded and rough. Energies are electronic, with no zero-point energy unless they say so. The slab is Zr18Si36, with its lowest 30 atoms held, in a cell of 0.92 nm² by 25 Å, with a dipole correction. Its k-mesh is 2×2 shifted for structures and 3×3 for energies, which are extrapolated from a Gaussian smearing of 0.2 eV. Each energy had a search for lower electronic states. rev-vdW-DF2's also tested for a magnet, and the other methods have spin only where it found one. Free molecules and solids were relaxed in rev-vdW-DF2 too, in cells and meshes of their own, and each method has one cutoff for them and the slab. Atoms count as bonded within 1.22 times the sum of their covalent radii plus 0.1 Å, and hollows of different stacking aren't told apart. Wavenumbers are with the slab held still, so by the reduced mass the stretch of a bond to one of its atoms is too low, by up to about half where that atom is much the lighter.", "search": "The learned potential PET-MAD relaxed 112 starts, which were made by docking it at random sites. It then tried 64 changes to the lowest. Another learned potential relaxed 144 more starts. DFT relaxed 5 of the proposed structures.", "known_errors": ["Against 9 binding energies of H, O and small molecules on Ru, Rh and Ir, derived from measurements, the mean absolute error was 0.33 eV (29% of the mean size) in rev-vdW-DF2, 0.49 (43%) in r²SCAN+rVV10, 0.33 (29%) in optB88-vdW and 0.29 (25%) in RPBE. In rev-vdW-DF2, all of them were too strong. RPBE's error is mostly that of NH₃ and two alkanes, which it binds too weakly or not at all. In rev-vdW-DF2, 7 differences between them of over 0.2 eV (0.61 on average) were 25% off, and 100% had the right sign. So rev-vdW-DF2 missed our pass mark (0.2 eV and 25%, with differences under 50% off and 85% right in sign). Trends between faces are barely tested. No measured case had a halogen, a precursor or a large ligand, or was on Mo or a compound.", "A random 75 early fragments were searched again, about three times as hard and from another seed. In rev-vdW-DF2 that found a state over 0.1 eV lower (3% of a mean formation energy) in 6 of them, by at most 0.8 eV. The larger ones among them had had about 50 to 65 starts on PET-MAD, where later ones have 112."], "first_starts_that_became_something_else_on_PET-MAD": {"SiCH3* + Cl*": 10}, "formation_energy_eV": {"reaction": "CH4(g) + SiH4(g) + HCl(g) → SiClCH3* + 3 H2(g)", "rev-vdW-DF2": -1.53, "r²SCAN+rVV10": -1.61, "optB88-vdW": -1.5, "RPBE": -0.74, "range": "0.87 eV, 65% of their mean size (0.11 eV without RPBE)", "signs": "agree"}, "in_rev-vdW-DF2": {"bonded": "Si to 2 Si and 1 Zr", "bonds_to_the_slab_Å": {"Si5–Si(s)": [2.42, 2.42], "Si5–Zr(s)": [3.29]}, "own_bonds_Å": {"C1–H2": 1.1, "C1–H3": 1.1, "C1–H4": 1.1, "C1–Si5": 1.88, "Si5–Cl6": 2.13}, "bader_charge_e": -0.07, "bader_charges_e": {"C1": -0.71, "H2": 0.03, "H3": 0.02, "H4": 0.03, "Si5": 1.3, "Cl6": -0.75}, "work_function_eV": {"clean": 4.95, "with_it": 4.68}, "d_band_centre_of_the_bonded_atoms_when_clean_eV": 1.29, "largest_move_of_a_slab_atom_Å": 0.11, "wavenumbers_cm-1": "61 72 99 101 154 164 253 255 431 674 746 773 1214 1389 1397 2936 3020 3034", "poses_and_their_eV_above_it_on_the_structures_mesh": [["Si to 2 Si and 1 Zr", 0.0], ["Si to 2 Si and 2 Zr; Cl to 1 Zr", 0.03], ["Si to 2 Si and 1 Zr", 0.09], ["Si to 1 Si and 1 Zr", 0.4], ["Si to 1 Si and 1 Zr; Cl to 1 Zr", 0.41]], "structure_Å": "C1 0.00 0.00 2.58; H2 -0.38 -0.82 3.20; H3 -0.85 0.57 2.17; H4 0.62 0.67 3.20; Si5 1.07 -0.72 1.20; Cl6 2.58 -1.73 2.31; Zr(s) 2.82 -1.89 -1.32; Si(s) 2.10 0.71 -0.44; Si(s) 0.13 -2.22 -0.44"}, "run_times": ["a search for a fragment's poses with the learned potential PET-MAD (60 atoms): 276 s on 16 vCPUs (AMD EPYC).", "relaxations with a learned potential, and not DFT (60 atoms): 10 s on one shared H100.", "rev-vdW-DF2 relaxation of a slab, 6 runs (54 to 60 atoms): 18 to 262 s each on 16 vCPUs (AMD EPYC, Intel Xeon).", "rev-vdW-DF2 single point on a slab, with a search for lower electronic states, 4 runs (54 to 60 atoms): 11 to 263 s each on 16 vCPUs (AMD EPYC, Intel Xeon).", "r²SCAN+rVV10 single point on a slab, with a search for lower electronic states, 2 runs (54 to 60 atoms): 87 to 105 s each on 16 vCPUs (AMD EPYC, Intel Xeon).", "optB88-vdW single point on a slab, with a search for lower electronic states, 2 runs (54 to 60 atoms): 50 to 76 s each on 16 vCPUs (Intel Xeon).", "RPBE single point on a slab, with a search for lower electronic states, 2 runs (54 to 60 atoms): 16 to 27 s each on 16 vCPUs (AMD EPYC, Intel Xeon).", "rev-vdW-DF2 force constants of an adsorbate by finite differences in the DFT code (60 atoms): 378 s on 16 vCPUs (AMD EPYC)."]}